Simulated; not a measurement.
{"formula": "Li8Ti4O11", "space_group": "P1", "property": "electric field gradients and quadrupole couplings", "method": {"name": "r²SCAN+U (U = 1.4 eV on Ti)", "program": "dft", "known_error": "In our tests on 74 crystals, none a known magnet or with a U, 83 quadrupole couplings lay typically 10% from the measured ones, but small ones can be far off, and in four salts with nearly degenerate d orbitals Fe's Mössbauer splittings were mostly 1.6 to 3 times too large."}, "notes": ["The gradients are for atoms at rest. Vzz is the tensor's principal value of largest size. A coupling is the size of eQVzz/h, for the isotope's tabulated quadrupole moment Q (Stone, IAEA, INDC(NDS)-0833, 2021). A site's number counts its element's sites in the structure's order.", "The remaining notes are on the crystal's structure and ground state.", "In our tests on oxides, the gap in r²SCAN with a U missed measured ones by 0.5 eV on average, and was about as often too wide as too narrow."], "caution": "Some of these results are doubtful; see the notes after them.", "structure": {"cell": {"a": 5.033, "b": 5.1, "c": 8.791, "alpha": 73.61, "beta": 83.7, "gamma": 80.71}, "sites": [["Li", "1a", 0, 0, 0], ["Li", "1a", -0.0026, 0.708, 0.3176], ["Li", "1a", 0.2532, 0.4555, 0.0789], ["Li", "1a", 0.4833, 0.8753, 0.1468], ["Li", "1a", 0.4949, 0.535, 0.4857], ["Li", "1a", 0.5362, 0.1949, 0.8145], ["Li", "1a", 0.748, 0.9582, 0.564], ["Li", "1a", 0.9791, 0.3992, 0.6269], ["Ti", "1a", 0.2413, 0.8067, 0.7349], ["Ti", "1a", 0.2478, 0.1165, 0.4016], ["Ti", "1a", 0.7447, 0.6226, 0.8979], ["Ti", "1a", 0.7496, 0.2902, 0.2302], ["O", "1a", 0.1112, 0.0856, 0.2018], ["O", "1a", 0.1346, 0.7698, 0.5241], ["O", "1a", 0.3441, 0.162, 0.5959], ["O", "1a", 0.3739, 0.8397, 0.9234], ["O", "1a", 0.3916, 0.4676, 0.2761], ["O", "1a", 0.5942, 0.5799, 0.7079], ["O", "1a", 0.608, 0.9469, 0.3466], ["O", "1a", 0.6561, 0.2632, 0.0225], ["O", "1a", 0.8634, 0.6404, 0.0981], ["O", "1a", 0.8798, 0.9748, 0.7813], ["O", "1a", 0.8845, 0.3301, 0.4222]], "relaxed_in": "r²SCAN+U (U = 1.4 eV on Ti)", "starting_structure": "a calculated one from the Open Quantum Materials Database"}, "values": {"sites": {"Li1": {"Vzz_1e21_V_per_m2": 0.086, "asymmetry": 0.7, "isotope": "7Li", "quadrupole_coupling_size_MHz": 0.083, "highest_NQR_line_MHz": 0.045}, "Li2": {"Vzz_1e21_V_per_m2": -0.098, "asymmetry": 0.29, "isotope": "7Li", "quadrupole_coupling_size_MHz": 0.095, "highest_NQR_line_MHz": 0.048}, "Li3": {"Vzz_1e21_V_per_m2": -0.047, "asymmetry": 0.69, "isotope": "7Li", "quadrupole_coupling_size_MHz": 0.046, "highest_NQR_line_MHz": 0.025}, "Li4": {"Vzz_1e21_V_per_m2": 0.049, "asymmetry": 0.83, "isotope": "7Li", "quadrupole_coupling_size_MHz": 0.048, "highest_NQR_line_MHz": 0.026}, "Li5": {"Vzz_1e21_V_per_m2": 0.047, "asymmetry": 0.34, "isotope": "7Li", "quadrupole_coupling_size_MHz": 0.046, "highest_NQR_line_MHz": 0.023}, "Li6": {"Vzz_1e21_V_per_m2": -0.111, "asymmetry": 0.46, "isotope": "7Li", "quadrupole_coupling_size_MHz": 0.107, "highest_NQR_line_MHz": 0.055}, "Li7": {"Vzz_1e21_V_per_m2": 0.043, "asymmetry": 0.32, "isotope": "7Li", "quadrupole_coupling_size_MHz": 0.042, "highest_NQR_line_MHz": 0.021}, "Li8": {"Vzz_1e21_V_per_m2": 0.048, "asymmetry": 0.79, "isotope": "7Li", "quadrupole_coupling_size_MHz": 0.046, "highest_NQR_line_MHz": 0.025}, "Ti1": {"Vzz_1e21_V_per_m2": -3.59, "asymmetry": 0.88, "Vzz_axis": "at 73° to its shortest bond (to O)", "isotope": "49Ti", "quadrupole_coupling_size_MHz": 21.4, "highest_NQR_line_MHz": 4.21}, "Ti2": {"Vzz_1e21_V_per_m2": -0.87, "asymmetry": 0.52, "Vzz_axis": "towards a neighbouring O", "isotope": "49Ti", "quadrupole_coupling_size_MHz": 5.21, "highest_NQR_line_MHz": 1.08}, "Ti3": {"Vzz_1e21_V_per_m2": 4.05, "asymmetry": 0.83, "Vzz_axis": "towards a neighbouring O", "isotope": "49Ti", "quadrupole_coupling_size_MHz": 24.2, "highest_NQR_line_MHz": 4.8}, "Ti4": {"Vzz_1e21_V_per_m2": 1.12, "asymmetry": 0.87, "Vzz_axis": "at 83° to its shortest bond (to O)", "isotope": "49Ti", "quadrupole_coupling_size_MHz": 6.7, "highest_NQR_line_MHz": 1.32}, "O1": {"Vzz_1e21_V_per_m2": 0.83, "asymmetry": 0.91, "isotope": "17O", "quadrupole_coupling_size_MHz": 0.513, "highest_NQR_line_MHz": 0.138}, "O2": {"Vzz_1e21_V_per_m2": -1.26, "asymmetry": 0.49, "isotope": "17O", "quadrupole_coupling_size_MHz": 0.778, "highest_NQR_line_MHz": 0.224}, "O3": {"Vzz_1e21_V_per_m2": 1.3, "asymmetry": 0.42, "isotope": "17O", "quadrupole_coupling_size_MHz": 0.805, "highest_NQR_line_MHz": 0.234}, "O4": {"Vzz_1e21_V_per_m2": -1.01, "asymmetry": 0.55, "isotope": "17O", "quadrupole_coupling_size_MHz": 0.626, "highest_NQR_line_MHz": 0.178}, "O5": {"Vzz_1e21_V_per_m2": -1.07, "asymmetry": 0.79, "isotope": "17O", "quadrupole_coupling_size_MHz": 0.665, "highest_NQR_line_MHz": 0.182}, "O6": {"Vzz_1e21_V_per_m2": 1.42, "asymmetry": 0.35, "isotope": "17O", "quadrupole_coupling_size_MHz": 0.878, "highest_NQR_line_MHz": 0.257}, "O7": {"Vzz_1e21_V_per_m2": -0.84, "asymmetry": 0.45, "isotope": "17O", "quadrupole_coupling_size_MHz": 0.522, "highest_NQR_line_MHz": 0.151}, "O8": {"Vzz_1e21_V_per_m2": 0.92, "asymmetry": 0.81, "isotope": "17O", "quadrupole_coupling_size_MHz": 0.567, "highest_NQR_line_MHz": 0.155}, "O9": {"Vzz_1e21_V_per_m2": 0.5, "asymmetry": 0.09, "isotope": "17O", "quadrupole_coupling_size_MHz": 0.308, "highest_NQR_line_MHz": 0.092}, "O10": {"Vzz_1e21_V_per_m2": 0.82, "asymmetry": 0.99, "isotope": "17O", "quadrupole_coupling_size_MHz": 0.507, "highest_NQR_line_MHz": 0.134}, "O11": {"Vzz_1e21_V_per_m2": -1.02, "asymmetry": 0.67, "isotope": "17O", "quadrupole_coupling_size_MHz": 0.632, "highest_NQR_line_MHz": 0.177}}}, "ground_state": {"method": "r²SCAN+U", "program": "dft", "energy_above_hull_meV_per_atom": 40, "magnetic_order": "none"}, "notes_on_the_results": {"notes": ["Where the asymmetry is near 1, Vzz's sign and axis say little."]}, "run_times": {"this_property": ["r²SCAN+U single point with electric field gradients (23 atoms, 192 k-points): 41 s on 16 vCPUs (Intel Xeon)."]}}